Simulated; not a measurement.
{"series": "Core levels after adsorption of CF2 on α-Al₂O₃(0001)", "what_changes": "how the surface is ended", "about": "These values are gathered from the members' own records, and the series may have further members that aren't given here. A pair of members is compared in the methods that have both. The methods disagree on it if two put it in opposite orders, each by more than any stated margin, and it's otherwise too close to tell if one is within that margin. Signs are counted likewise. A percentage is null where the mean size is within the margin. Agreement between methods doesn't show that they're right.", "quantities": [{"quantity": "F 1s binding energy from the clean face's vacuum level, in eV", "methods_and_checks": ["Plane-wave PAW DFT in VASP 6.6.1, as the difference of total energies with and without a core hole, corrected on a surface for the hole's periodic images. Each functional takes the same structure, which r²SCAN+rVV10 in our DFT code relaxed, mostly from a learned potential's proposal. Each element's binding energies are tied to one measured line, so the functionals' agreement on their size shows little, and it's their changes between members that test them. The runs have a frozen core, and on our test molecules r²SCAN's 2p shifts of Al, Si, P and S were on average 6 to 7% larger than all-electron PySCF's, by up to 0.6 eV, and some metals' were off by as large a share or more. A small shift whose initial- and final-state parts nearly cancel can be off by a larger one. A member with unlike atoms of an element gives the sort that its note names. Unless the quantity names an element, that atom can be of another element from one member to the next, as the one that binds comes first. Outside metals each face has its own zero, its vacuum level, so a change of binding energy between faces includes that of their potentials, and spectra wouldn't show it as it stands. Members can differ in their site and coverage, and their own records have the known errors."], "members": [{"member": "bare α-Al₂O₃(0001)", "note": "1s of F in CF2, bonded to C; its own record has a doubt; its sort is unchecked against measurements. Its energy was slow to settle, probably as electrons drifted into a level that the hole pulls down, so every functional's value may include some or all of that transfer.", "r²SCAN": 693.61, "HSE06": 693.71, "PBEsol": 693.54}, {"member": "hydroxylated α-Al₂O₃(0001), with 15.3 bridging OH per nm²", "note": "1s of F in CF2, bonded to C; its sort is unchecked against measurements", "r²SCAN": 690.62, "HSE06": 690.54, "PBEsol": 690.66}], "agreement": {"margin": 0.1, "all methods": {"on_each_member's_sign": {"agree": 2, "disagree": 0}, "on_each_pair's_order": {"agree": 1, "disagree": 0}}, "HSE06 against r²SCAN": {"on_each_member's_sign": {"agree": 2, "disagree": 0}, "on_each_pair's_order": {"agree": 1, "disagree": 0}, "mean_difference": 0.01, "mean_absolute_difference_as_percent_of_the_mean_size": 0.0, "mean_absolute_difference_in_changes_between_members_as_percent_of_their_mean_size": 6.0}, "PBEsol against r²SCAN": {"on_each_member's_sign": {"agree": 2, "disagree": 0}, "on_each_pair's_order": {"agree": 1, "disagree": 0}, "mean_difference": -0.015, "mean_absolute_difference_as_percent_of_the_mean_size": 0.0, "mean_absolute_difference_in_changes_between_members_as_percent_of_their_mean_size": 3.7}}}, {"quantity": "shift from free CF2's F bonded to C, in eV", "methods_and_checks": ["Plane-wave PAW DFT in VASP 6.6.1, as the difference of total energies with and without a core hole, corrected on a surface for the hole's periodic images. Each functional takes the same structure, which r²SCAN+rVV10 in our DFT code relaxed, mostly from a learned potential's proposal. Each element's binding energies are tied to one measured line, so the functionals' agreement on their size shows little, and it's their changes between members that test them. The runs have a frozen core, and on our test molecules r²SCAN's 2p shifts of Al, Si, P and S were on average 6 to 7% larger than all-electron PySCF's, by up to 0.6 eV, and some metals' were off by as large a share or more. A small shift whose initial- and final-state parts nearly cancel can be off by a larger one. A member with unlike atoms of an element gives the sort that its note names. Unless the quantity names an element, that atom can be of another element from one member to the next, as the one that binds comes first. Outside metals each face has its own zero, its vacuum level, so a change of binding energy between faces includes that of their potentials, and spectra wouldn't show it as it stands. Members can differ in their site and coverage, and their own records have the known errors."], "members": [{"member": "bare α-Al₂O₃(0001)", "note": "1s of F in CF2, bonded to C; counted from free CF2's F bonded to C; its own record has a doubt; its sort is unchecked against measurements. Its energy was slow to settle, probably as electrons drifted into a level that the hole pulls down, so every functional's value may include some or all of that transfer.", "r²SCAN": -1.88, "HSE06": -1.75, "PBEsol": -1.99}, {"member": "hydroxylated α-Al₂O₃(0001), with 15.3 bridging OH per nm²", "note": "1s of F in CF2, bonded to C; counted from free CF2's F bonded to C; its sort is unchecked against measurements", "r²SCAN": -4.87, "HSE06": -4.93, "PBEsol": -4.87}], "agreement": {"margin": 0.1, "all methods": {"on_each_member's_sign": {"agree": 2, "disagree": 0}, "on_each_pair's_order": {"agree": 1, "disagree": 0}}, "HSE06 against r²SCAN": {"on_each_member's_sign": {"agree": 2, "disagree": 0}, "on_each_pair's_order": {"agree": 1, "disagree": 0}, "mean_difference": 0.035, "mean_absolute_difference_as_percent_of_the_mean_size": 2.8, "mean_absolute_difference_in_changes_between_members_as_percent_of_their_mean_size": 6.4}, "PBEsol against r²SCAN": {"on_each_member's_sign": {"agree": 2, "disagree": 0}, "on_each_pair's_order": {"agree": 1, "disagree": 0}, "mean_difference": -0.055, "mean_absolute_difference_as_percent_of_the_mean_size": 1.6, "mean_absolute_difference_in_changes_between_members_as_percent_of_their_mean_size": 3.7}}}, {"quantity": "shift from the substrate's own line, of a surface atom that the species has changed, in eV", "methods_and_checks": ["Plane-wave PAW DFT in VASP 6.6.1, as the difference of total energies with and without a core hole, corrected on a surface for the hole's periodic images. Each functional takes the same structure, which r²SCAN+rVV10 in our DFT code relaxed, mostly from a learned potential's proposal. Each element's binding energies are tied to one measured line, so the functionals' agreement on their size shows little, and it's their changes between members that test them. The runs have a frozen core, and on our test molecules r²SCAN's 2p shifts of Al, Si, P and S were on average 6 to 7% larger than all-electron PySCF's, by up to 0.6 eV, and some metals' were off by as large a share or more. A small shift whose initial- and final-state parts nearly cancel can be off by a larger one. A member with unlike atoms of an element gives the sort that its note names. Unless the quantity names an element, that atom can be of another element from one member to the next, as the one that binds comes first. Outside metals each face has its own zero, its vacuum level, so a change of binding energy between faces includes that of their potentials, and spectra wouldn't show it as it stands. Members can differ in their site and coverage, and their own records have the known errors."], "members": [{"member": "bare α-Al₂O₃(0001)", "note": "2p3/2 of surface Al bonded to 3 O, and to C of the species; its sort is unchecked against measurements", "r²SCAN": 0.0, "HSE06": 0.09, "PBEsol": 0.07}, {"member": "hydroxylated α-Al₂O₃(0001), with 15.3 bridging OH per nm²", "note": "1s of surface O bonded to H and 2 Al, and to C of the species; its sort is unchecked against measurements", "r²SCAN": 2.93, "HSE06": 2.97, "PBEsol": 2.84}], "agreement": {"margin": 0.1, "all methods": {"on_each_member's_sign": {"agree": 1, "disagree": 0, "too_close_to_tell": 1}, "on_each_pair's_order": {"agree": 1, "disagree": 0}}, "HSE06 against r²SCAN": {"on_each_member's_sign": {"agree": 1, "disagree": 0, "too_close_to_tell": 1}, "on_each_pair's_order": {"agree": 1, "disagree": 0}, "mean_difference": 0.065, "mean_absolute_difference_as_percent_of_the_mean_size": 4.4, "mean_absolute_difference_in_changes_between_members_as_percent_of_their_mean_size": 1.7}, "PBEsol against r²SCAN": {"on_each_member's_sign": {"agree": 1, "disagree": 0, "too_close_to_tell": 1}, "on_each_pair's_order": {"agree": 1, "disagree": 0}, "mean_difference": -0.01, "mean_absolute_difference_as_percent_of_the_mean_size": 5.5, "mean_absolute_difference_in_changes_between_members_as_percent_of_their_mean_size": 5.5}}}]}